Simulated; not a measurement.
{"formula": "NiCuZn2", "space_group": "P4/mmm", "property": "relaxed structure and formation energy", "method": {"name": "r²SCAN", "program": "dft", "known_error": "On alloys and other crystals with few anions or none in our tests, it missed measured formation enthalpies by 0.05 eV per atom and volumes by 1.5% on average. Its competing phases and elements may have used any of our builds. Put on one zero, their energies agreed within 0.13 meV per atom in nine of ten, but about one magnetic run in fifty ended in another state."}, "notes": ["The hull is built from a list of measured and predicted phases of these elements, in the same method. Most of those were relaxed by a learned potential and then loosely by DFT, which in a few left the potential's cell as it was.", "In our tests the cohesive energies of 22 transition metals missed by 0.4 eV per atom on average, and a compound carries its elements' errors in proportion.", "The states at the Fermi level are averaged over about 0.1 eV.", "The formation energy is relative to ferromagnetic fcc Ni, fcc Cu and hcp Zn."], "values": {"formation_energy_eV_per_atom": -0.172, "energy_above_hull_meV_per_atom": 10, "cohesive_energy_eV_per_atom": 3.04, "band_gap_eV": 0.0, "states_at_fermi_level_per_eV_per_atom": 0.42, "unenhanced_sommerfeld_coefficient_mJ_per_K2_per_mol_of_atoms": 0.99, "density_g_per_cm3": 8.76, "volume_Å3_per_atom": 11.99, "magnetic_order": "none", "dimensions_of_bonding": 3, "is_polar": false, "nearest_neighbours_Å": {"Cu–Zn": 2.53, "Ni–Zn": 2.53}, "neighbours": {"Ni": "8 Zn at 2.53 Å and 4 Cu at 2.67 Å [cuboctahedron]", "Cu": "8 Zn at 2.53 Å and 4 Ni at 2.67 Å [cuboctahedron]", "Zn": "4 Ni at 2.53 Å, 4 Cu at 2.53 Å and 4 Zn at 2.67 Å [cuboctahedron]"}, "shortest_distances_of_other_pairs_Å": {"Ni–Ni": 3.36, "Cu–Cu": 3.36}, "lowest_mixture_of_other_formulas": [{"formula": "NiZn", "space_group": "P4/mmm", "share_of_atoms": 0.5, "formation_energy_eV_per_atom": -0.254, "structure_is_from": "the Materials Project"}, {"formula": "Cu5Zn8", "space_group": "I-43m", "share_of_atoms": 0.342, "formation_energy_eV_per_atom": -0.126, "structure_is_from": "the Materials Project"}, {"formula": "Cu3Zn", "space_group": "Pm-3m", "share_of_atoms": 0.158, "formation_energy_eV_per_atom": -0.076, "structure_is_by_analogy": true}], "energy_above_that_mixture_meV_per_atom": 10}, "structure": {"cell": {"a": 3.779, "c": 3.358}, "sites": [["Ni", "1a", 0, 0, 0], ["Cu", "1c", 0.5, 0.5, 0], ["Zn", "2e", 0, 0.5, 0.5]], "relaxed_in": "r²SCAN", "before_relaxation": {"source": "a calculated one from the Alexandria database", "space_group": "Pmm2", "cell": {"a": 2.816, "b": 4.222, "c": 4.225}, "sites": [["Ni", "1a", 0, 0, 0], ["Cu", "1b", 0, 0.5, 0.4836], ["Zn", "1c", 0.5, 0, 0.4996], ["Zn", "1d", 0.5, 0.5, 0.9847]]}}, "notes_on_the_results": {"notes": ["DFT reaches this structure both by itself and after a learned potential has taken the relaxation's first steps. No distortion of lower symmetry was looked for, except any that an order of spins or orbitals brings, so the crystal may be unstable against one.", "The crystal's relaxation began in space group Pmm2 with 4 atoms in the primitive cell, and ended within 0.03 Å of the higher symmetry of space group P4/mmm.", "Another structure of this formula, one built by analogy in space group Fm-3m, lies 3 meV per atom above the crystal, which counts as a tie, and has nearly the same volume.", "No lower state came from starting with parallel or opposed spins."]}, "run_times": {"relaxation_and_ground_state": ["The learned potential PET-OMat, first guess at the structure, which DFT may not use (4 atoms): 9 s on 4 vCPUs (AMD EPYC).", "r²SCAN single point, 22 runs: from 6 s (4 atoms, 640 k-points, light settings) to 40 s (8 atoms, 320 k-points, spin-polarised, light settings) on 4 vCPUs (Intel Xeon), summing to 5.2 min.", "r²SCAN relaxation, 4 runs (4 atoms): from 14 s (300 k-points, 5 steps) to 80 s (784 k-points, 17 steps) on 4 vCPUs (Intel Xeon), summing to 2.5 min.", "r²SCAN relaxation, 2 runs (4 atoms): 18 s (4,212 k-points, 7 steps) and 20 s (4,320 k-points, 9 steps) on 16 vCPUs (Intel Xeon).", "r²SCAN single point with band energies (4 atoms, 896 k-points, bands at 371 k-points): 18 s on 4 vCPUs (Intel Xeon).", "Together these used 43 vCPU-minutes."]}}